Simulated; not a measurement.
{"formula": "CdReO4Cl", "space_group": "C2/m", "property": "band gap", "method": {"name": "HSE06, without phonons or spin–orbit coupling, but for the values that name the coupling", "program": "dft"}, "notes": ["HSE06's band edges were sought on its k-mesh, at points where the ground state's bands lie at or near their edges, and where its own levels pointed to a narrower gap. So a place that symmetry doesn't fix is usually taken from those bands, and is only rough.", "The change that spin–orbit coupling makes to the gap is from HSE06 made self-consistent with it.", "Coordinates of k are in the reciprocal axes of the conventional cell."], "structure": {"cell": {"a": 9.2, "b": 7.347, "c": 9.823, "beta": 119.72}, "sites": [["Cd", "4i", 0.1584, 0, 0.1992], ["Re", "4i", 0.3564, 0, 0.6578], ["O", "4i", 0.2079, 0, 0.4606], ["O", "4i", 0.4468, 0, 0.3236], ["O", "8j", 0.17, 0.3088, 0.2549], ["Cl", "4i", 0.157, 0, 0.9406]], "relaxed_in": "r²SCAN", "starting_structure": "a calculated one from the Alexandria database"}, "values": {"band_gap_eV": 4.35, "gap_type": "indirect", "valence_top_at": "zone-boundary point k = (1, 0, −0.5)", "conduction_bottom_at": "near k = (0.51, 0, 0.04)", "least_direct_gap_eV": 4.39, "least_direct_gap_at": "near k = (0.79, 0, −0.17)", "band_gap_with_spin_orbit_eV": 4.32, "least_direct_gap_with_spin_orbit_eV": 4.36}, "ground_state": {"method": "r²SCAN", "program": "dft", "energy_above_hull_meV_per_atom": 11, "band_gap_eV": 3.44, "band_gap_with_spin_orbit_eV": 3.41, "magnetic_order": "none"}, "notes_on_the_results": {"on_the_method": {"known_error": "In our tests on 35 oxides of early transition metals to which it gave over 4 eV, HSE06's gap was always wider than the measured one, mostly an edge of absorption, by 1.0 eV on average."}}, "run_times": {"this_property": ["HSE06 single point with band energies, 2 runs (14 atoms): 16 s (16 k-points, bands at 3 k-points) and 30 s (24 k-points, bands at 5 k-points) on 16 vCPUs (Intel Xeon).", "HSE06+SOC single point with band energies (14 atoms, 16 k-points, bands at 3 k-points): 2.1 min on 16 vCPUs (Intel Xeon).", "Together these used 46 vCPU-minutes."]}}